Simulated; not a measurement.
{"formula": "K3V5O14", "space_group": "P31m", "property": "lattice thermal conductivity", "of": {"temperature_K": 600}, "method": {"name": "the phonons' Boltzmann equation with three-phonon, four-phonon and isotope scattering, and wave-like tunnelling between branches, on forces from r²SCAN", "program": "The DFT code, phono3py 4.13 and FourPhonon 1.3, with our own scripts for the force constants", "known_error": "In our tests near 300 K, some in PBEsol, crystals that were too anharmonic for this method or had imaginary modes came out at 0.3 to 4 times the measured value."}, "notes": ["An element's sites are numbered in the order in which the structure lists them.", "Wavevectors q are in the reciprocal axes of the conventional cell.", "The remaining notes are on the crystal's structure and ground state.", "In our tests on thirteen oxides of pentavalent V, the gap in r²SCAN was from 13% narrower than the measured one to 30% wider, and more often wider."], "caution": "Some of these results are doubtful; see the notes after them.", "values": {"conductivity_W_per_m_K": null}, "structure": {"cell": {"a": 8.645, "c": 5.063}, "sites": [["K", "3c", 0.3909, 0, 0], ["V", "2b", "1/3", "2/3", 0.4677], ["V", "3c", 0.7712, 0, 0.4791], ["O", "2b", "1/3", "2/3", 0.7893], ["O", "3c", 0.1685, 0, 0.4097], ["O", "3c", 0.7512, 0, 0.7929], ["O", "6d", 0.1684, 0.7071, 0.3498]], "relaxed_in": "r²SCAN", "starting_structure": "a measured one from the Crystallography Open Database"}, "ground_state": {"method": "r²SCAN", "program": "dft", "energy_above_hull_meV_per_atom": 0, "magnetic_order": "none"}, "notes_on_the_results": {"notes": ["The conductivity isn't settled, since at 600 K the calculated widths of its phonons are on average 21.5% of their frequencies, counting none as over 100%, and we trust this perturbation theory only up to 8%. Without four-phonon scattering, whose calculated rates are unsure once they are so high, the mean width would be 8.6%. The fitted force constants give no imaginary phonon.", "The solution itself came to 1.04 W/(m K), as a mean over directions. That and the figures below may be far off, and count as no values. In our tests, crystals that were too anharmonic mostly came out at 0.4 to 0.9 times their measured conductivities, but CuI at 4 times. The force constants were fitted to the forces in 64 randomly displaced supercells, with Born charges found by perturbation theory with r²SCAN.", "By direction, the solution came to 1.28 W/(m K) in the plane of a and b, and 0.58 along c.", "The heat capacity is 2.53 MJ/(m³ K). In displacements as large as classical thermal motion's, the cubic forces are 21% of the harmonic ones. The strongest bonds set that figure, which says little of a loosely held atom. Over all the modes, most of which carry little heat, the phonons' widths are on average 21.5% of their frequencies, and would be 8.6% without four-phonon scattering. Four-phonon collisions make 40% of the scattering of those that carry the heat.", "Half of the heat is carried by phonons below 205 cm⁻¹, and nine tenths below 836, in a spectrum that reaches 1059 and whose widest gap runs from 543 to 663. Half is carried by free paths of over 0.45 nm, in modes that hold 3.1% of the heat capacity. Half is carried by phonons that are faster than 2.1 km/s, and half by those that live longer than 0.17 ps. These medians follow whichever modes still carry the heat, so more scattering can raise them. Those figures are of the mean over directions. In the worst one, half of the heat is carried by modes that hold 0.97% of the heat capacity, and the carriers' velocities have a median component that way of 2.0 km/s, and their lifetimes a median of 0.15 ps. In the best, those are 1.8%, 1.9 km/s and 0.17 ps.", "By frequency, in steps of 100 cm⁻¹ from zero, the shares of the heat are 32, 17, 10, 9, 4, 2, 1, 11 and 9%, with 5% above 900. By branch, counted from the lowest at each wavevector, the first 6 carry 16, 8, 4, 1, 0 and 0%, and the other 60 together 70%.", "These are the 8 modes with the largest shares of the heat on this mesh of 275 wavevectors, each with its number of equivalent wavevectors, its frequency, speed and lifetime, and their joint share: branch 1 at q = (1/5, 0, 1/11), ×12, 19 cm⁻¹, 2.6 km/s, 1.5 ps, 4.9%; branch 57 at q = (1/5, 0, 2/11), ×12, 786 cm⁻¹, 13 km/s, 0.11 ps, 4.2%; branch 1 at q = (1/5, 0, 0), ×6, 22 cm⁻¹, 2.6 km/s, 1.6 ps, 3.1%; branch 2 at q = (1/5, 0, 1/11), ×12, 29 cm⁻¹, 2.7 km/s, 0.69 ps, 2.3%; branch 57 at q = (1/5, 0, 1/11), ×12, 844 cm⁻¹, 10 km/s, 0.09 ps, 2.3%; branch 57 at q = (1/5, 0, 3/11), ×12, 756 cm⁻¹, 8.6 km/s, 0.13 ps, 2.3%; branch 1 at q = (1/5, 0, 2/11), ×12, 26 cm⁻¹, 2.1 km/s, 1.2 ps, 1.9%; branch 2 at q = (1/5, 0, 0), ×6, 26 cm⁻¹, 2.8 km/s, 0.63 ps, 1.5%. The modes nearest Γ also stand for the longer waves that the mesh misses, so their shares, and those of the lowest frequencies, depend on the mesh. The four-phonon rates are sampled at random, so the lifetime and share of a mode that is scattered mostly that way can be far off.", "It would be 21% higher without four-phonon scattering, the same with one isotope of each element, and the same by relaxation times, which treat every collision as resisting the flow. Tunnelling between modes gives 82% of it, or 0.86 W/(m K), which is left out of the shares of the heat above. In grains of 100 nm, whose walls scatter every phonon, it is 1.04 W/(m K), or 100% as much. That includes 0.86 W/(m K) of tunnelling, which was calculated again with the walls' scattering added to the modes' widths. Of the heat in those grains, tunnelling aside, half is carried below 207 cm⁻¹ and nine tenths below 837, and the lowest three branches carry 28%. With tunnelling, the conductivity within such a grain is 1.28 W/(m K) along a, 1.28 along b and 0.58 along c. Tunnelling isn't calculated again for the mean values without four-phonon scattering and with one isotope of each element, but is held at 0.86 W/(m K).", "By the fitted force constants, the lowest optical mode at Γ is 66 cm⁻¹, with 45% of its kinetic energy on K, 39% on O (18% on O2 and 13% on O3) and 16% on V (11% on V2); and the lowest mode of the waves that double the cell, at L, is 33 cm⁻¹, with 50% of its kinetic energy on O (26% on O2 and 19% on O3), 35% on V (35% on V2) and 15% on K. Under 40 cm⁻¹ the fit can be off by tens of cm⁻¹, and can hide a weak instability. A mode can be low because its atoms are heavy, so these shares needn't show which atom is held most loosely.", "At 600 K its phonons are strongly damped. Heat then also shifts their frequencies, which is left out, and can change the value by a third or more. The widths and the four-phonon share may be too high, and the conductivity too low, since the crystal has stiff bonds, with phonons up to 1059 cm⁻¹, and where such bonds swing, as in a molecular ion, this method can overstate four-phonon scattering.", "A separate calculation of its harmonic spectrum, by frozen waves, found no imaginary mode at its own wavevectors."]}, "run_times": {"this_property": ["Drawing of randomly displaced supercells: 2 s on 4 vCPUs (AMD EPYC).", "r²SCAN single point, 66 runs: from 7 s (66 atoms, 4 k-points) to 36 s (110 atoms, 2×2×2 k-mesh) on 16 vCPUs, summing to 16 min.", "r²SCAN single point, 2 runs (88 atoms, 2 k-points): 27 to 28 s each on 4 vCPUs (AMD EPYC).", "r²SCAN DFPT permittivity and Born charges with their ground state (22 atoms, 48 k-points, further k-points of its own for the field's response): 20 s on 16 vCPUs (AMD EPYC).", "phono3py and FourPhonon, phonon Boltzmann transport with three-phonon scattering and randomly sampled four-phonon processes, after a fit of force constants to given forces (22 atoms, 275 three-phonon q-points): 3.8 min on 16 vCPUs (Intel Xeon).", "Together these used 5.5 vCPU-hours."]}}